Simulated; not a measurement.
{"formula": "Ti3Tc2Ag", "space_group": "P4/mmm", "property": "plasma frequency and Fermi velocity", "method": {"name": "r²SCAN", "program": "The DFT code and BoltzTraP2 26.3.1", "known_error": "In our tests on 28 metals, its plasma frequencies missed the measured ones by 13% in the median and were mostly too high, most of all in the magnets Fe and FeSn, at 1.7 and 2.6 times the measured."}, "notes": ["BoltzTraP2 interpolated the bands from 528 irreducible k-points. The sums over the Fermi surface are at 300 K, without spin–orbit coupling. The plasma frequency is Drude's, unscreened. All electrons are taken to have one mean free path λ, which isn't calculated. Correlations that make electrons heavier are left out."], "structure": {"cell": {"a": 3.134, "c": 9.558}, "sites": [["Ti", "1a", 0, 0, 0], ["Ti", "2g", 0, 0, 0.3082], ["Tc", "2h", 0.5, 0.5, 0.1647], ["Ag", "1d", 0.5, 0.5, 0.5]], "relaxed_in": "r²SCAN", "starting_structure": "a calculated one from the Open Quantum Materials Database"}, "values": {"plasma_frequency_eV": 4.06, "rms_fermi_velocity_1e5_m_per_s": 3.72, "resistivity_times_mean_free_path_1e-16_ohm_m2": 11.9, "lowest_plasma_frequency_eV": 3.9, "highest_plasma_frequency_eV": 4.37, "resistivity_times_mean_free_path_along_best_axis_1e-16_ohm_m2": 10.6, "resistivity_times_mean_free_path_along_worst_axis_1e-16_ohm_m2": 12.7}, "ground_state": {"method": "r²SCAN", "program": "dft", "energy_above_hull_meV_per_atom": 0, "magnetic_order": "none"}, "notes_on_the_results": {"notes": ["The plasma frequency is 3.90 eV in the ab plane and 4.37 along c, with a root mean square of 4.06. On their own k-mesh, these sums have 0.71 states per eV and atom at the Fermi level.", "The resistivity times λ is 12.7 × 10⁻¹⁶ Ω m² in the ab plane and 10.6 along c, with a harmonic mean of 11.9."]}, "run_times": {"this_property": ["r²SCAN single point with band energies, 4 runs (6 atoms, 486 k-points): from 27 s (bands at 90 k-points) to 40 s (bands at 216 k-points) on 4 vCPUs (Intel Xeon), summing to 2.2 min.", "r²SCAN single point with band energies (6 atoms, 486 k-points, bands at 528 k-points): 9 s on 16 vCPUs (Intel Xeon).", "BoltzTraP2, band interpolation and Boltzmann transport, 3 runs (6 atoms): from 4 s (5 bands, 90 irreducible k-points) to 5 s (4 bands, 528 irreducible k-points) on 4 vCPUs (Intel Xeon), summing to 13 s.", "Together these used 12 vCPU-minutes."]}}